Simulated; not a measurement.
{"formula": "AgInSe2", "space_group": "I-42d", "property": "core-level binding energy in X-ray photoemission", "of": {"line": "Se 3d5/2"}, "method": {"name": "HSE06 without the valence electrons' spin–orbit coupling, with a core electron taken out of one atom in a supercell of 64 atoms, and the valence electrons relaxed (ΔSCF)", "program": "dft", "known_error": "In our tests without moments, this calculation in HSE06 put 15 measured lines of elements past Ti too low by 0.4 to 2.8 eV, so only differences between one element's crystals should be set against measurements."}, "notes": ["The hole leaves the supercell charged. The DFT code adds 0.20 eV for its periodic images, with the electrons' permittivity of 8.4 to 8.6 that it gives in r²SCAN.", "Counted from the valence band's top, an energy tells as much of that top as of the atom's charge, and a spectrum that is counted from the Fermi level would lie higher.", "The energies are the calculation's own, with no measured line to set their scale. In the supercell, the DFT code's search for a lower state of the electrons was off. Satellites, vibrations and surfaces are left out.", "The remaining notes are on the crystal's structure and ground state.", "r²SCAN+rVV10 puts Cu's and Ag's filled d levels too high, so such a compound's gap is typically 0.6 to 1.1 eV too narrow, and can close."], "values": {"binding_energy_from_the_valence_band_top_eV": 52.83, "counted_from": "the valence band's top"}, "structure": {"cell": {"a": 6.117, "c": 11.803}, "sites": [["Ag", "4a", 0, 0, 0], ["In", "4b", 0, 0, 0.5], ["Se", "8d", 0.2555, 0.25, 0.125]], "relaxed_in": "r²SCAN+rVV10", "starting_structure": "a measured one from the Crystallography Open Database"}, "ground_state": {"method": "r²SCAN+rVV10", "program": "dft", "energy_above_hull_meV_per_atom": 0, "magnetic_order": "none"}, "notes_on_the_results": {"notes": ["The same calculation in plain r²SCAN gives 54.17 eV. Part of that difference is the core's own, and alike in all of the element's crystals."]}, "run_times": {"this_property": ["HSE06 single point (8 atoms, 72 k-points): 26 s on 16 vCPUs (AMD EPYC).", "r²SCAN DFPT permittivity and Born charges with their ground state (8 atoms, 147 k-points, 147-point k-mesh for the density and further k-points of its own for the field's response): 39 s on 16 vCPUs (AMD EPYC).", "pydefect, image-charge correction: 3 s on 4 vCPUs (AMD EPYC).", "HSE06 ΔSCF core-level binding energy from a ground state and a spin-polarised core-hole run (64 atoms, 9 k-points): 90 min on 32 vCPUs (AMD EPYC).", "r²SCAN+rVV10 single point (8 atoms, 72 k-points): 9 s on 4 vCPUs (AMD EPYC).", "r²SCAN single point (8 atoms, 72 k-points): 9 s on 4 vCPUs (AMD EPYC).", "r²SCAN ΔSCF core-level binding energy from a ground state and a spin-polarised core-hole run (64 atoms, 9 k-points): 4.5 min on 16 vCPUs (AMD EPYC).", "Together these used 49 vCPU-hours."]}}